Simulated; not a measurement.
{"formula": "Sn2TeSe", "space_group": "R-3m", "property": "optical response and colour of a metal", "method": {"name": "r²SCAN+rVV10", "program": "dft", "known_error": "In our tests on 21 metals, its reflectance near 633 nm missed the measured one by 4 percentage points in the median, but by 19 to 28 in copper, TiN and AuAl₂, and in an earlier test by 38 in VN."}, "notes": ["The spectrum is that of independent particles, without local fields or spin–orbit coupling. The free electrons' damping isn't calculated, but taken as 0.1 eV. The transitions between bands are smeared by 0.1 eV, and their lifetimes, which would smooth peaks and dips, are left out.", "A reflectance is a flat surface's at normal incidence, and the colour is that of its mirror reflection in daylight. They and ε are means over polarisations. The film is free-standing and has that mean ε, and the sunlight is AM1.5G. The sphere is far smaller than the wavelength, and a value for a range is a mean over photon energy.", "The remaining notes are on the crystal's structure and ground state.", "The ground state's two gaps alone don't show whether spin–orbit coupling has inverted the bands."], "caution": "Some of these results are doubtful; see the notes after them.", "values": {"unscreened_plasma_energy_of_free_electrons_eV": null, "polarisation_of_plasmon_and_onset": "none, as they are those of the mean ε", "lowest_plasmon_eV": null, "interband_onset_eV": null, "reflectance_percent": {"450 nm": 69, "550 nm": 67, "633 nm": 72, "650 nm": 71}, "permittivity_at_633_nm": {"ε1": -12, "ε2": 59}, "interband_ε2": {"0.5 eV": 12, "0.75 eV": 18, "1 eV": 31, "1.25 eV": 39, "1.5 eV": 52, "2 eV": 53, "3 eV": 18, "5 eV": 3.1}, "plasmonic_quality_−ε1/ε2_at_633_nm": 0.2, "colour_CIELAB": {"L*": 87, "a*": 3, "b*": 1, "C*": 3}, "sunlight_absorbed_by_an_opaque_piece_percent": 35, "daylight_through_a_10_nm_film_percent": 10, "width_of_hyperbolic_range_eV": 0.0, "absorption_of_a_small_sphere_in_water_um2_per_um3": {"400 to 700 nm": 8.4, "700 to 1350 nm": 1.7}, "mean_interband_ε2_from_800_to_2500_nm": 31}, "structure": {"cell": {"a": 4.359, "c": 21.273}, "sites": [["Sn", "6c", 0, 0, 0.2445], ["Te", "3a", 0, 0, 0], ["Se", "3b", 0, 0, 0.5]], "relaxed_in": "r²SCAN+rVV10", "starting_structure": "a calculated one from the Alexandria database"}, "ground_state": {"method": "r²SCAN+rVV10", "program": "dft", "energy_above_hull_meV_per_atom": 31, "magnetic_order": "none"}, "notes_on_the_results": {"notes": ["In this method it is a semimetal, whose few free carriers depend on how the Fermi level is smeared. Their plasma energy comes out about 0.4 eV, which is too rough to count as a value, and the plasmon gets none either.", "Up to 8 eV, the mean ε₂ of the transitions between bands has local peaks of 65 at 1.8 eV and 4.7 at 7.5 eV. It is already over 1 at 0.3 eV, the lowest energy that is looked at, so no onset is given.", "The absorption of a small sphere of it in water has no strong, clear peak between 0.5 and 5 eV, but rises to 172 μm² per μm³ by 5 eV. The sphere's plasmon needs ε₁ near −3.5 and a small ε₂.", "From 6.46 eV to 6.56 eV, ε₁ is negative for one polarisation and positive for another. But to count as hyperbolic it has to be larger in size than ε₂ in both, and no such range is 0.05 eV wide. Within that stretch it comes nearest at 6.52 eV, where ε is −0.70 + 3.4i across c and 0.08 + 4.0i along c.", "The remaining notes are on the crystal's structure and ground state.", "The ground state's bands, in r²SCAN+rVV10, touch or overlap only slightly, and that functional can close a real gap."]}, "run_times": {"this_property": ["r²SCAN+rVV10 single point with independent-particle optics (4 atoms, 256 k-points, 63 bands, k·p interpolation between the k-points): 36 s on 4 vCPUs (AMD EPYC)."]}}